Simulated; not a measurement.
{"formula": "Na2Ag3Cl8", "space_group": "C2/m", "property": "phonon spectrum", "method": {"name": "harmonic phonons by finite displacements in r²SCAN+rVV10", "program": "The DFT code for the forces and phonopy 4.13 for the interpolation, with our own scripts for the force constants and sums", "known_error": "In our tests on crystals that r²SCAN makes magnetic metals, the highest optical frequency at Γ, without any longitudinal shift, was typically 4% from the measured one and at worst 19% (12 crystals), but it gave a stable ferromagnet (hcp Co) a large imaginary mode in two programs."}, "notes": ["The force constants are from frozen waves at 6 distinct wavevectors, on a superlattice that is at least 13 Å across. The softest waves were calculated again with more k-points.", "The electrons are smeared by 0.15 eV, which weakens any anomaly that comes from the Fermi surface.", "The sums over the modes are given whether or not the crystal survives to each temperature, and leave out anharmonicity, thermal expansion, the electrons' part and the spins' part.", "The k-points can move a metal's low modes far: in our tests a denser mesh raised one by half in one metal, and made a large imaginary one real in another.", "The spectrum is that of this magnetic state, and weak moments that the real metal lacks could hide an instability.", "An instability that the Fermi surface causes between the calculated wavevectors could be missed, as could a weak one to a uniform strain.", "The Debye temperature is that of a Debye spectrum with the same mean frequency, and can lie far from the usual one, which rests on the sound waves.", "The dispersion's lines are in the reciprocal axes of the conventional cell, and run from Γ up to the wave that doubles the primitive cell. A point with * is interpolated, which is least sure for the lowest branches, and can make a real mode imaginary.", "Wavevectors q are in the reciprocal axes of the conventional cell.", "The remaining notes are on the crystal's structure and ground state.", "Without a U, r²SCAN+rVV10 can turn an insulating oxide or halide with moments into a metal.", "r²SCAN+rVV10 can give a metal moments that are too large, or that the real one lacks, and can choose the wrong order."], "caution": "Some of these results are doubtful; see the notes after them.", "structure": {"cell": {"a": 13.396, "b": 7.166, "c": 6.941, "beta": 104.85}, "sites": [["Na", "4i", 0.2623, 0, 0.8308], ["Ag", "2a", 0, 0, 0], ["Ag", "4h", 0, 0.2527, 0.5], ["Cl", "4i", 0.1182, 0, 0.4425], ["Cl", "4i", 0.3782, 0, 0.5434], ["Cl", "8j", 0.1124, 0.2368, 0.9245]], "relaxed_in": "r²SCAN+rVV10", "starting_structure": "a calculated one from the Alexandria database"}, "values": {"has_imaginary_modes": null, "highest_frequency_cm-1": 296, "optical_frequencies_at_gamma_cm-1": [38, 41, 45, 49, 73, 75, 75, 83, 83, 85, 97, 100, 107, 111, 116, 122, 123, 123, 130, 149, 151, 155, 162, 167, 175, 180, 181, 213, 221, 226, 238, 245, 248, 254, 277, 284], "frequencies_at_zone_boundary_cm-1": {"q = (1, 0, 0)": [13, 28, 48, 48, 51, 57, 58, 62, 64, 76, 79, 81, 90, 97, 100, 105, 113, 114, 117, 129, 131, 135, 143, 148, 150, 158, 165, 166, 166, 187, 200, 201, 216, 224, 235, 254, 266, 288, 296], "q = (1, 0, 1/2)": [16, 39, 40, 45, 45, 54, 56, 60, 67, 67, 69, 80, 85, 88, 103, 111, 120, 121, 129, 130, 137, 139, 141, 152, 153, 154, 155, 163, 172, 181, 201, 203, 210, 225, 235, 253, 266, 288, 296], "q = (0, 0, 1/2)": [25, 28, 28, 29, 47, 50, 57, 57, 70, 73, 74, 78, 83, 102, 103, 105, 115, 118, 120, 123, 124, 132, 143, 149, 157, 165, 166, 177, 178, 181, 212, 227, 227, 238, 241, 248, 250, 277, 284], "q = (1/2, 1/2, 0)": [29, 37, 40, 50, 52, 61, 65, 69, 73, 74, 77, 82, 95, 97, 104, 111, 115, 118, 129, 129, 142, 148, 156, 157, 161, 164, 164, 172, 173, 178, 179, 193, 221, 230, 236, 252, 256, 278, 292], "q = (1/2, 1/2, 1/2)": [33, 43, 46, 49, 53, 60, 63, 64, 68, 76, 80, 86, 93, 99, 106, 107, 119, 120, 128, 130, 139, 149, 155, 156, 165, 165, 167, 171, 172, 172, 179, 194, 221, 230, 235, 250, 256, 278, 291]}, "dispersion_cm-1": {"(ζ, 0, 0)": {"ζ = 0": [0, 0, 0, 38, 41, 45, 49, 73, 75, 75, 83, 83, 85, 97, 101, 107, 111, 116, 122, 123, 123, 130, 149, 151, 155, 162, 167, 175, 180, 181, 213, 221, 226, 238, 245, 247, 254, 277, 284], "ζ = 1/2*": [13, 16, 39, 42, 45, 50, 52, 66, 69, 75, 78, 81, 90, 96, 102, 108, 112, 114, 118, 126, 130, 131, 141, 157, 158, 161, 161, 165, 174, 184, 207, 209, 225, 231, 237, 252, 259, 283, 292], "ζ = 1": [13, 28, 48, 48, 51, 57, 58, 62, 64, 76, 79, 81, 90, 97, 100, 105, 113, 114, 117, 129, 131, 135, 143, 148, 150, 158, 165, 166, 166, 187, 200, 201, 216, 224, 235, 254, 266, 288, 296]}, "(0, ζ, 0)": {"ζ = 0": [0, 0, 0, 38, 41, 45, 49, 73, 75, 75, 83, 83, 85, 97, 101, 107, 111, 116, 122, 123, 123, 130, 149, 151, 155, 162, 167, 175, 180, 181, 213, 221, 226, 238, 245, 247, 254, 277, 284], "ζ = 1/2*": [30, 33, 44, 51, 57, 57, 65, 72, 73, 75, 78, 78, 91, 96, 102, 115, 116, 120, 127, 130, 134, 154, 154, 158, 159, 163, 170, 170, 173, 179, 180, 198, 215, 229, 240, 244, 260, 282, 290], "ζ = 1": [13, 28, 48, 48, 51, 57, 58, 62, 64, 76, 79, 81, 90, 97, 100, 105, 113, 114, 117, 129, 131, 135, 143, 148, 150, 158, 165, 166, 166, 187, 200, 201, 216, 224, 235, 254, 266, 288, 296]}, "(0, 0, ζ)": {"ζ = 0": [0, 0, 0, 38, 41, 45, 49, 73, 75, 75, 83, 83, 85, 97, 101, 107, 111, 116, 122, 123, 123, 130, 149, 151, 155, 162, 167, 175, 180, 181, 213, 221, 226, 238, 245, 247, 254, 277, 284], "ζ = 1/4*": [15, 15, 33, 35, 39, 47, 52, 66, 72, 73, 79, 80, 84, 99, 103, 105, 111, 118, 121, 124, 128, 131, 145, 149, 156, 163, 166, 175, 179, 182, 213, 224, 226, 238, 244, 248, 252, 277, 284], "ζ = 1/2": [25, 28, 28, 29, 47, 50, 57, 57, 70, 73, 74, 78, 83, 102, 103, 105, 115, 118, 120, 123, 124, 132, 143, 149, 157, 165, 166, 177, 178, 181, 212, 227, 227, 238, 241, 248, 250, 277, 284]}}, "density_of_states": {"bin_width_cm-1": 20, "percent_of_modes": [1, 5, 10, 13, 6, 9, 10, 9, 11, 3, 4, 6, 5, 1, 5]}, "mean_frequency_cm-1": 136, "mean_frequency_by_element_cm-1": {"Na": 135, "Ag": 107, "Cl": 147}, "debye_temperature_of_the_mean_frequency_K": 261, "widest_gap_cm-1": 11, "branch_groups": [{"branches": 37, "range_cm-1": [0, 266], "kinetic_energy_percent": {"Cl": 61, "Ag": 22, "Na": 16}}, {"branches": 2, "range_cm-1": [277, 296], "kinetic_energy_percent": {"Cl": 66, "Ag": 34}}], "zero_point_energy_meV_per_atom": 25.3, "vibrational_free_energy_meV_per_atom": {"50 K": 24, "100 K": 18, "200 K": -7, "298 K": -43, "600 K": -198, "1000 K": -464}, "vibrational_entropy_J_per_K_mol_atoms": {"50 K": 6.7, "100 K": 16.5, "200 K": 30.8, "298 K": 40.1, "600 K": 57.1, "1000 K": 69.8}, "isochoric_heat_capacity_J_per_K_mol_atoms": {"50 K": 10.3, "100 K": 17.9, "200 K": 22.7, "298 K": 23.9, "600 K": 24.7, "1000 K": 24.8}, "isochoric_specific_heat_at_298_K_J_per_g_K": 0.475, "mean_on_site_force_constant_N_per_m": {"Na": 27, "Ag": 118, "Cl": 56}, "rms_displacement_along_one_axis_at_298_K_Å": null, "rms_displacement_along_one_axis_at_0_K_Å": null, "rms_displacement_by_axis_at_298_K_Å": null}, "ground_state": {"method": "r²SCAN+rVV10", "program": "dft", "energy_above_hull_meV_per_atom": 39, "magnetic_order": "antiferromagnetic", "kind_of_order_is_decided_in_this_method": false}, "notes_on_the_results": {"notes": ["The zone's boundary is listed only where a wave doubles the cell. The softest mode there has 59% of its kinetic energy on Ag and 41% on Cl, and moves the atoms mostly along b.", "A mode at Γ or on the zone's boundary is too soft, beside the calculation's noise, to be sure of its frequency or that it's real, so the displacements are unsettled and may be far off, and the sums at 50 to 200 K are less sure than the rest.", "It's calculated as a metal, without LO–TO splitting, so if the real crystal has a gap, the top of each band of modes may be too low.", "The forces are those of its calculated antiferromagnetic order at 0 K.", "The remaining notes are on the crystal's structure and ground state.", "The magnetic order is undecided, since the lowest states are too close to rank with confidence."]}, "run_times": {"this_property": ["r²SCAN+rVV10 single point, 144 runs (spin-polarised): from 51 s (26 atoms, 96 k-points) to 9.5 min (52 atoms, 96 k-points) on 16 vCPUs (Intel Xeon), summing to 8.1 h.", "phonopy, phonon spectrum and thermal properties from given force constants (13 atoms): 2 s on 4 vCPUs (AMD EPYC).", "phonopy, phonon density of states from given force constants (13 atoms): 2 s on 4 vCPUs (AMD EPYC).", "phonopy, phonon dispersion from given force constants (13 atoms): 2 s on 4 vCPUs (AMD EPYC).", "Together these used 130 vCPU-hours."]}}